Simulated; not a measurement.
{"formula": "Ba3Pt3Zn", "space_group": "C2/m", "property": "electric field gradients and quadrupole couplings", "method": {"name": "r²SCAN", "program": "dft", "known_error": "These runs use's own PAW data, which differ from the ground state's."}, "notes": ["The gradients are for atoms at rest. Vzz is the tensor's principal value of largest size. A coupling is the size of eQVzz/h, for the isotope's tabulated quadrupole moment Q (Stone, IAEA, INDC(NDS)-0833, 2021). A site's number counts its element's sites in the structure's order.", "Spin–orbit coupling is left out, which can move the gradients at and beside Pt. In our tests it moved some heavy elements' by next to nothing, and Bi's in Bi₂Se₃ by over half."], "caution": "Some of these results are doubtful; see the notes after them.", "values": {"sites": {"Ba1": {"Vzz_1e21_V_per_m2": 3.63, "asymmetry": 0.61, "isotope": "137Ba", "quadrupole_coupling_size_MHz": 20.7, "highest_NQR_line_MHz": 11.0}, "Ba2": {"Vzz_1e21_V_per_m2": -5.35, "asymmetry": 0.61, "isotope": "137Ba", "quadrupole_coupling_size_MHz": 30.5, "highest_NQR_line_MHz": 16.2}, "Ba3": {"Vzz_1e21_V_per_m2": 10.5, "asymmetry": 0.36, "isotope": "137Ba", "quadrupole_coupling_size_MHz": 59.8, "highest_NQR_line_MHz": 30.5}, "Pt1": {"Vzz_1e21_V_per_m2": 19.3, "asymmetry": 0.6, "Vzz_axis": "at 84° to its shortest bond (to Zn)"}, "Pt2": {"Vzz_1e21_V_per_m2": 20.9, "asymmetry": 0.76, "Vzz_axis": "along b"}, "Pt3": {"Vzz_1e21_V_per_m2": 21.8, "asymmetry": 0.43, "Vzz_axis": "along b"}, "Zn": {"Vzz_1e21_V_per_m2": 2.82, "asymmetry": 0.57, "isotope": "67Zn", "quadrupole_coupling_size_MHz": 8.31, "highest_NQR_line_MHz": 2.36}}}, "structure": {"cell": {"a": 11.675, "b": 4.503, "c": 15.604, "beta": 111.5}, "sites": [["Ba", "4i", 0.0157, 0, 0.2663], ["Ba", "4i", 0.1758, 0, 0.5767], ["Ba", "4i", 0.3563, 0, 0.881], ["Pt", "4i", 0.0947, 0, 0.9593], ["Pt", "4i", 0.3164, 0, 0.2552], ["Pt", "4i", 0.4661, 0, 0.5799], ["Zn", "4i", 0.3285, 0, 0.0858]], "relaxed_in": "r²SCAN", "starting_structure": "a calculated one from the Alexandria database"}, "ground_state": {"method": "r²SCAN", "program": "dft", "energy_above_hull_meV_per_atom": 45, "magnetic_order": "none"}, "notes_on_the_results": {"notes": ["By Löwdin's projections in the DFT code, Pt1's d orbitals hold 9.28 electrons, and dxy + dx²−y² − (dxz + dyz)/2 − dz² is 0.00, with z along the axis of Vzz; Pt2's d orbitals hold 9.24 electrons, and dxy + dx²−y² − (dxz + dyz)/2 − dz² is −0.01, with z along the axis of Vzz; Pt3's d orbitals hold 9.20 electrons, and dxy + dx²−y² − (dxz + dyz)/2 − dz² is −0.02, with z along the axis of Vzz. These counts move charge from anions to cations, so they compare only between sites with like neighbours, and to about 0.03 electron. A positive imbalance makes Vzz more positive, but uneven p orbitals, which aren't counted, often outweigh it.", "The gradient at Pt1, Pt2 and Pt3 is what is left of large parts that cancel.", "At Ba1, Ba2, Ba3 and Zn, a coarser mesh of k-points may change the gradient by up to a quarter, or by 0.04 × 10²¹ V/m² where it is small.", "We haven't compared a gradient at Pt1, Pt2 and Pt3 with measurement, so the known error doesn't cover it."]}, "run_times": {"this_property": ["r²SCAN single point with electric field gradients (14 atoms, 540 k-points): 3.6 min on 16 vCPUs (Intel Xeon).", "r²SCAN single point with electric field gradients on a coarser k-mesh as a check (14 atoms, 288 k-points): 94 s on 4 vCPUs (Intel Xeon).", "r²SCAN single point (14 atoms, 288 k-points): 55 s on 16 vCPUs (Intel Xeon).", "Together these used 78 vCPU-minutes."]}}